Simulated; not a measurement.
{"formula": "Cu2AuIn", "space_group": "Pmmn", "property": "relaxed structure and formation energy", "method": {"name": "r²SCAN", "program": "dft", "known_error": "On alloys and other crystals with few anions or none in our tests, it missed measured formation enthalpies by 0.05 eV per atom and volumes by 1.5% on average. Its competing phases and elements may have used any of our builds. Put on one zero, their energies agreed within 0.13 meV per atom in nine of ten, but about one magnetic run in fifty ended in another state."}, "notes": ["A learned potential took the relaxation's first steps, and DFT finished it. No distortion of lower symmetry was looked for, except any that an order of spins or orbitals brings, so the crystal may be unstable against one.", "The values with spin–orbit coupling rest on a further run, with no atom moved. All the others leave it out.", "The hull is built from a list of measured and predicted phases of these elements, in the same method. Most of those were relaxed by a learned potential and then loosely by DFT, which in a few left the potential's cell as it was.", "In our tests the cohesive energies of 22 transition metals missed by 0.4 eV per atom on average, and a compound carries its elements' errors in proportion.", "The states at the Fermi level are averaged over about 0.1 eV.", "The formation energy is relative to fcc Cu, fcc Au and tetragonal In.", "Our list of phases has no other structure of this formula, so none was compared."], "structure": {"origin_choice": 2, "cell": {"a": 4.478, "b": 5.8, "c": 4.723}, "sites": [["Cu", "4e", 0.25, 0.4996, 0.1694], ["Au", "2a", 0.25, 0.25, 0.691], ["In", "2b", 0.25, 0.75, 0.6835]], "relaxed_in": "r²SCAN", "before_relaxation": {"source": "a calculated one from the Open Quantum Materials Database", "space_group": "Pmmn", "origin_choice": 2, "cell": {"a": 4.49, "b": 5.755, "c": 4.881}, "sites": [["Cu", "4e", 0.25, 0.5006, 0.1591], ["Au", "2a", 0.25, 0.25, 0.6906], ["In", "2b", 0.25, 0.75, 0.6721]]}}, "values": {"formation_energy_eV_per_atom": -0.08, "energy_above_hull_meV_per_atom": 60, "cohesive_energy_eV_per_atom": 3.48, "band_gap_eV": 0.0, "states_at_fermi_level_per_eV_per_atom": 0.29, "unenhanced_sommerfeld_coefficient_mJ_per_K2_per_mol_of_atoms": 0.67, "density_g_per_cm3": 11.88, "volume_Å3_per_atom": 15.33, "magnetic_order": "none", "formation_energy_with_spin_orbit_eV_per_atom": -0.089, "band_gap_with_spin_orbit_eV": 0.0, "states_at_fermi_level_with_spin_orbit_per_eV_per_atom": 0.29, "dimensions_of_bonding": 3, "is_polar": false, "nearest_neighbours_Å": {"Cu–Au": 2.68, "Cu–In": 2.72}, "neighbours": {"Cu": "4 Au (1 at 2.68, 2 at 2.75 and 1 at 2.86 Å), 4 In (1 at 2.72, 2 at 2.76 and 1 at 2.83 Å) and 4 Cu (2 at 2.75 and 2 at 2.90 Å) [anticuboctahedron]", "Au": "8 Cu (2 at 2.68, 4 at 2.75 and 2 at 2.86 Å) and 4 In (2 at 2.85 and 2 at 2.90 Å) [anticuboctahedron]", "In": "8 Cu (2 at 2.72, 4 at 2.76 and 2 at 2.83 Å) and 4 Au (2 at 2.85 and 2 at 2.90 Å) [anticuboctahedron]"}, "lowest_mixture_of_other_formulas": [{"formula": "AuIn", "space_group": "Cmcm", "share_of_atoms": 0.5, "formation_energy_eV_per_atom": -0.28, "structure_is_from": "our own calculations"}, {"formula": "Cu", "share_of_atoms": 0.5}], "energy_above_that_mixture_meV_per_atom": 60}, "notes_on_the_results": {"notes": ["No lower state came from starting with parallel spins."]}, "run_times": {"relaxation_and_ground_state": ["The learned potential PET-MAD, first guess at the structure, which DFT may not use (8 atoms): 14 s on 4 vCPUs (AMD EPYC).", "r²SCAN single point, 5 runs (8 atoms): from 10 s (72 k-points, spin-polarised) to 22 s (672 k-points) on 4 vCPUs (AMD EPYC), summing to 74 s.", "r²SCAN relaxation, 2 runs (8 atoms): 6 s (300 k-points, 6 steps) and 17 s (672 k-points, 8 steps) on 16 vCPUs (AMD EPYC).", "r²SCAN single point with band energies (8 atoms, 360 k-points, bands at 280 k-points): 10 s on 16 vCPUs (AMD EPYC).", "r²SCAN single point with density of states (8 atoms, 180 k-points, 1,440-point k-mesh for the density of states): 11 s on 16 vCPUs (AMD EPYC).", "r²SCAN+SOC single point with density of states (8 atoms, 180 k-points, 1,440-point k-mesh for the density of states): 30 s on 16 vCPUs (AMD EPYC).", "Together these used 26 vCPU-minutes."]}}